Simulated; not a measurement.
{"series": "the step X–Y + H₂ → X–H + H–Y (X and Y are the bond's own atoms), at the bonds of one interface in a stack of amorphous Al₂O₃ on amorphous InGaZn₄O₇, at interface 1, amorphous InGaZn₄O₇ under amorphous Al₂O₃", "what_changes": "the bond", "about": "These values are gathered from the members' own records, and the series may have further members that aren't given here. A pair of members is compared in the methods that have both. The methods disagree on it if two put it in opposite orders, each by more than any stated margin, and it's otherwise too close to tell if one is within that margin. Signs are counted likewise. A percentage is null where the mean size is within the margin. Agreement between methods doesn't show that they're right.", "quantities": [{"quantity": "the barrier from the start, in eV", "methods_and_checks": ["Plane-wave PAW DFT, with waves that fade out about a cutoff of 510 eV and end at 561, the one k-point (¼, ¼, ¼) and 0.01 eV of Gaussian smearing. A learned potential proposed each route, and r²SCAN and HSE06 each relaxed its ends and its elastic band, unless a member's note says otherwise. The other hybrids are single points on HSE06's path, and the other functionals on r²SCAN's. Each member has its own lowest route, so the partner atoms can differ, as well as what the series changes. A route has a start and an end. Each is this route's own local minimum, with the reactants or the products side by side, and their lowest form can lie well under it. Against 10 measured activation energies of H₂'s reaction with dangling bonds and of the H's loss, with zero-point terms, HSE06 was 0.35 eV off on average (16% of their size). That missed our marks, but beat predicting no change between like cases. The others' mean misses were: HISS 0.36 eV (17%), r²SCAN 0.39 eV (18%). At the Si and Ge of a channel, its barriers counted from H₂ in the gas were on average 0.33 eV too low (21%), and its energies to free an H atom 0.48 eV too high (18%). Some of the measured barriers count from H₂ dissolved in the oxide, which could move that first error by 0.1 eV (6%) either way. Those are all in Si, SiGe, SiC or SiO₂, and no other material's, passivant's or step's energy was checked."], "members": [{"member": "one of the stack's own Al–O bonds, at Al149–O257, 2.9 Å into the amorphous Al₂O₃ from interface 1, amorphous InGaZn₄O₇ under amorphous Al₂O₃", "note": "In r²SCAN another route's start, with the reactants placed otherwise, lies 0.10 eV under this one's, so the barrier from there is that much higher.", "HSE06": 0.1, "HISS": 0.08, "r²SCAN": 0.12, "r²SCAN+rVV10": 0.14, "RPBE": 0.29}, {"member": "one of the stack's own Al–O bonds, at Al157–O247, 0.9 Å into the amorphous Al₂O₃ from interface 1, amorphous InGaZn₄O₇ under amorphous Al₂O₃", "note": "In r²SCAN another route's start, with the reactants placed otherwise, lies 0.43 eV under this one's, so the barrier from there is that much higher.", "HSE06": 0.88, "HISS": 1.02, "r²SCAN": 0.89, "r²SCAN+rVV10": 0.89, "RPBE": 0.86}, {"member": "one of the stack's own Ga–O bonds, at Ga9–O104, 0.3 Å into the amorphous InGaZn₄O₇ from interface 1, amorphous InGaZn₄O₇ under amorphous Al₂O₃", "note": "In HSE06 and r²SCAN the program warned that an end may lie above its minimum, which would make the barrier from it too low. In r²SCAN another route's end, with the products placed otherwise, lies 0.38 eV under this one's, so the barrier from there is that much higher.", "HSE06": 0.96, "HISS": 1.14, "r²SCAN": 0.98, "r²SCAN+rVV10": 0.98, "RPBE": 0.81}, {"member": "one of the stack's own Zn–O bonds, at Zn24–O247, 0.2 Å into the amorphous Al₂O₃ from interface 1, amorphous InGaZn₄O₇ under amorphous Al₂O₃", "note": "The two paths differ in whether Zn64–O90 changes, so some of the functionals' spread may come from that.", "HSE06": 1.58, "HISS": 1.76, "r²SCAN": 1.64, "r²SCAN+rVV10": 1.63, "RPBE": 1.48}], "agreement": {"margin": 0.05, "all methods": {"on_each_member's_sign": {"agree": 4, "disagree": 0}, "on_each_pair's_order": {"agree": 5, "disagree": 0, "too_close_to_tell": 1}}, "HISS against HSE06": {"on_each_member's_sign": {"agree": 4, "disagree": 0}, "on_each_pair's_order": {"agree": 6, "disagree": 0}, "mean_difference": 0.12, "mean_absolute_difference_as_percent_of_the_mean_size": 14.8, "mean_absolute_difference_in_changes_between_members_as_percent_of_their_mean_size": 14.2}, "r²SCAN against HSE06": {"on_each_member's_sign": {"agree": 4, "disagree": 0}, "on_each_pair's_order": {"agree": 6, "disagree": 0}, "mean_difference": 0.0275, "mean_absolute_difference_as_percent_of_the_mean_size": 3.1, "mean_absolute_difference_in_changes_between_members_as_percent_of_their_mean_size": 3.3}, "r²SCAN+rVV10 against HSE06": {"on_each_member's_sign": {"agree": 4, "disagree": 0}, "on_each_pair's_order": {"agree": 6, "disagree": 0}, "mean_difference": 0.03, "mean_absolute_difference_as_percent_of_the_mean_size": 3.4, "mean_absolute_difference_in_changes_between_members_as_percent_of_their_mean_size": 3.1}, "RPBE against HSE06": {"on_each_member's_sign": {"agree": 4, "disagree": 0}, "on_each_pair's_order": {"agree": 5, "disagree": 0, "too_close_to_tell": 1}, "mean_difference": -0.02, "mean_absolute_difference_as_percent_of_the_mean_size": 13.1, "mean_absolute_difference_in_changes_between_members_as_percent_of_their_mean_size": 24.3}}}, {"quantity": "the reverse barrier, in eV", "methods_and_checks": ["Plane-wave PAW DFT, with waves that fade out about a cutoff of 510 eV and end at 561, the one k-point (¼, ¼, ¼) and 0.01 eV of Gaussian smearing. A learned potential proposed each route, and r²SCAN and HSE06 each relaxed its ends and its elastic band, unless a member's note says otherwise. The other hybrids are single points on HSE06's path, and the other functionals on r²SCAN's. Each member has its own lowest route, so the partner atoms can differ, as well as what the series changes. A route has a start and an end. Each is this route's own local minimum, with the reactants or the products side by side, and their lowest form can lie well under it. Against 10 measured activation energies of H₂'s reaction with dangling bonds and of the H's loss, with zero-point terms, HSE06 was 0.35 eV off on average (16% of their size). That missed our marks, but beat predicting no change between like cases. The others' mean misses were: HISS 0.36 eV (17%), r²SCAN 0.39 eV (18%). At the Si and Ge of a channel, its barriers counted from H₂ in the gas were on average 0.33 eV too low (21%), and its energies to free an H atom 0.48 eV too high (18%). Some of the measured barriers count from H₂ dissolved in the oxide, which could move that first error by 0.1 eV (6%) either way. Those are all in Si, SiGe, SiC or SiO₂, and no other material's, passivant's or step's energy was checked."], "members": [{"member": "one of the stack's own Al–O bonds, at Al149–O257, 2.9 Å into the amorphous Al₂O₃ from interface 1, amorphous InGaZn₄O₇ under amorphous Al₂O₃", "note": "In r²SCAN another route's start, with the reactants placed otherwise, lies 0.10 eV under this one's, so the barrier from there is that much higher.", "HSE06": 0.19, "HISS": 0.18, "r²SCAN": 0.13, "r²SCAN+rVV10": 0.13, "RPBE": 0.15}, {"member": "one of the stack's own Al–O bonds, at Al157–O247, 0.9 Å into the amorphous Al₂O₃ from interface 1, amorphous InGaZn₄O₇ under amorphous Al₂O₃", "note": "In r²SCAN another route's start, with the reactants placed otherwise, lies 0.43 eV under this one's, so the barrier from there is that much higher.", "HSE06": 0.45, "HISS": 0.48, "r²SCAN": 0.39, "r²SCAN+rVV10": 0.39, "RPBE": 0.52}, {"member": "one of the stack's own Ga–O bonds, at Ga9–O104, 0.3 Å into the amorphous InGaZn₄O₇ from interface 1, amorphous InGaZn₄O₇ under amorphous Al₂O₃", "note": "In HSE06 and r²SCAN the program warned that an end may lie above its minimum, which would make the barrier from it too low. In r²SCAN another route's end, with the products placed otherwise, lies 0.38 eV under this one's, so the barrier from there is that much higher.", "HSE06": 0.34, "HISS": 0.4, "r²SCAN": 0.29, "r²SCAN+rVV10": 0.29, "RPBE": 0.33}, {"member": "one of the stack's own Zn–O bonds, at Zn24–O247, 0.2 Å into the amorphous Al₂O₃ from interface 1, amorphous InGaZn₄O₇ under amorphous Al₂O₃", "note": "The two paths differ in whether Zn64–O90 changes, so some of the functionals' spread may come from that.", "HSE06": 0.34, "HISS": 0.42, "r²SCAN": 0.36, "r²SCAN+rVV10": 0.37, "RPBE": 0.25}], "agreement": {"margin": 0.05, "all methods": {"on_each_member's_sign": {"agree": 4, "disagree": 0}, "on_each_pair's_order": {"agree": 4, "disagree": 1, "too_close_to_tell": 1}}, "HISS against HSE06": {"on_each_member's_sign": {"agree": 4, "disagree": 0}, "on_each_pair's_order": {"agree": 5, "disagree": 0, "too_close_to_tell": 1}, "mean_difference": 0.04, "mean_absolute_difference_as_percent_of_the_mean_size": 13.6, "mean_absolute_difference_in_changes_between_members_as_percent_of_their_mean_size": 38.5}, "r²SCAN against HSE06": {"on_each_member's_sign": {"agree": 4, "disagree": 0}, "on_each_pair's_order": {"agree": 4, "disagree": 0, "too_close_to_tell": 2}, "mean_difference": -0.0375, "mean_absolute_difference_as_percent_of_the_mean_size": 14.4, "mean_absolute_difference_in_changes_between_members_as_percent_of_their_mean_size": 32.1}, "r²SCAN+rVV10 against HSE06": {"on_each_member's_sign": {"agree": 4, "disagree": 0}, "on_each_pair's_order": {"agree": 4, "disagree": 0, "too_close_to_tell": 2}, "mean_difference": -0.035, "mean_absolute_difference_as_percent_of_the_mean_size": 15.2, "mean_absolute_difference_in_changes_between_members_as_percent_of_their_mean_size": 35.9}, "RPBE against HSE06": {"on_each_member's_sign": {"agree": 4, "disagree": 0}, "on_each_pair's_order": {"agree": 5, "disagree": 0, "too_close_to_tell": 1}, "mean_difference": -0.0175, "mean_absolute_difference_as_percent_of_the_mean_size": 15.9, "mean_absolute_difference_in_changes_between_members_as_percent_of_their_mean_size": 65.4}}}, {"quantity": "the reaction energy, in eV", "methods_and_checks": ["Plane-wave PAW DFT, with waves that fade out about a cutoff of 510 eV and end at 561, the one k-point (¼, ¼, ¼) and 0.01 eV of Gaussian smearing. A learned potential proposed each route, and r²SCAN and HSE06 each relaxed its ends and its elastic band, unless a member's note says otherwise. The other hybrids are single points on HSE06's path, and the other functionals on r²SCAN's. Each member has its own lowest route, so the partner atoms can differ, as well as what the series changes. A route has a start and an end. Each is this route's own local minimum, with the reactants or the products side by side, and their lowest form can lie well under it. Against 10 measured activation energies of H₂'s reaction with dangling bonds and of the H's loss, with zero-point terms, HSE06 was 0.35 eV off on average (16% of their size). That missed our marks, but beat predicting no change between like cases. The others' mean misses were: HISS 0.36 eV (17%), r²SCAN 0.39 eV (18%). At the Si and Ge of a channel, its barriers counted from H₂ in the gas were on average 0.33 eV too low (21%), and its energies to free an H atom 0.48 eV too high (18%). Some of the measured barriers count from H₂ dissolved in the oxide, which could move that first error by 0.1 eV (6%) either way. Those are all in Si, SiGe, SiC or SiO₂, and no other material's, passivant's or step's energy was checked."], "members": [{"member": "one of the stack's own Al–O bonds, at Al149–O257, 2.9 Å into the amorphous Al₂O₃ from interface 1, amorphous InGaZn₄O₇ under amorphous Al₂O₃", "note": "In r²SCAN another route's start, with the reactants placed otherwise, lies 0.10 eV under this one's, so the barrier from there is that much higher.", "HSE06": -0.09, "HISS": -0.11, "r²SCAN": -0.01, "r²SCAN+rVV10": 0.0, "RPBE": 0.15}, {"member": "one of the stack's own Al–O bonds, at Al157–O247, 0.9 Å into the amorphous Al₂O₃ from interface 1, amorphous InGaZn₄O₇ under amorphous Al₂O₃", "note": "In r²SCAN another route's start, with the reactants placed otherwise, lies 0.43 eV under this one's, so the barrier from there is that much higher.", "HSE06": 0.43, "HISS": 0.54, "r²SCAN": 0.5, "r²SCAN+rVV10": 0.51, "RPBE": 0.35}, {"member": "one of the stack's own Ga–O bonds, at Ga9–O104, 0.3 Å into the amorphous InGaZn₄O₇ from interface 1, amorphous InGaZn₄O₇ under amorphous Al₂O₃", "note": "In HSE06 and r²SCAN the program warned that an end may lie above its minimum, which would make the barrier from it too low. In r²SCAN another route's end, with the products placed otherwise, lies 0.38 eV under this one's, so the barrier from there is that much higher.", "HSE06": 0.62, "HISS": 0.74, "r²SCAN": 0.69, "r²SCAN+rVV10": 0.69, "RPBE": 0.49}, {"member": "one of the stack's own Zn–O bonds, at Zn24–O247, 0.2 Å into the amorphous Al₂O₃ from interface 1, amorphous InGaZn₄O₇ under amorphous Al₂O₃", "note": "The two paths differ in whether Zn64–O90 changes, so some of the functionals' spread may come from that.", "HSE06": 1.24, "HISS": 1.34, "r²SCAN": 1.28, "r²SCAN+rVV10": 1.26, "RPBE": 1.24}], "agreement": {"margin": 0.05, "all methods": {"on_each_member's_sign": {"agree": 3, "disagree": 1}, "on_each_pair's_order": {"agree": 6, "disagree": 0}}, "HISS against HSE06": {"on_each_member's_sign": {"agree": 4, "disagree": 0}, "on_each_pair's_order": {"agree": 6, "disagree": 0}, "mean_difference": 0.0775, "mean_absolute_difference_as_percent_of_the_mean_size": 14.7, "mean_absolute_difference_in_changes_between_members_as_percent_of_their_mean_size": 10.3}, "r²SCAN against HSE06": {"on_each_member's_sign": {"agree": 3, "disagree": 0, "too_close_to_tell": 1}, "on_each_pair's_order": {"agree": 6, "disagree": 0}, "mean_difference": 0.065, "mean_absolute_difference_as_percent_of_the_mean_size": 10.9, "mean_absolute_difference_in_changes_between_members_as_percent_of_their_mean_size": 2.9}, "r²SCAN+rVV10 against HSE06": {"on_each_member's_sign": {"agree": 3, "disagree": 0, "too_close_to_tell": 1}, "on_each_pair's_order": {"agree": 6, "disagree": 0}, "mean_difference": 0.065, "mean_absolute_difference_as_percent_of_the_mean_size": 10.9, "mean_absolute_difference_in_changes_between_members_as_percent_of_their_mean_size": 5.3}, "RPBE against HSE06": {"on_each_member's_sign": {"agree": 3, "disagree": 1}, "on_each_pair's_order": {"agree": 6, "disagree": 0}, "mean_difference": 0.0075, "mean_absolute_difference_as_percent_of_the_mean_size": 18.9, "mean_absolute_difference_in_changes_between_members_as_percent_of_their_mean_size": 28.5}}}, {"quantity": "the top's height over the separated reactants, with the site neutral, any molecule in the gas and any carrier at the band edge of amorphous InGaZn₄O₇, in eV", "methods_and_checks": ["Plane-wave PAW DFT, with waves that fade out about a cutoff of 510 eV and end at 561, the one k-point (¼, ¼, ¼) and 0.01 eV of Gaussian smearing. A learned potential proposed each route, and r²SCAN and HSE06 each relaxed its ends and its elastic band, unless a member's note says otherwise. The other hybrids are single points on HSE06's path, and the other functionals on r²SCAN's. Each member has its own lowest route, so the partner atoms can differ, as well as what the series changes. A route has a start and an end. Each is this route's own local minimum, with the reactants or the products side by side, and their lowest form can lie well under it. Against 10 measured activation energies of H₂'s reaction with dangling bonds and of the H's loss, with zero-point terms, HSE06 was 0.35 eV off on average (16% of their size). That missed our marks, but beat predicting no change between like cases. The others' mean misses were: HISS 0.36 eV (17%), r²SCAN 0.39 eV (18%). At the Si and Ge of a channel, its barriers counted from H₂ in the gas were on average 0.33 eV too low (21%), and its energies to free an H atom 0.48 eV too high (18%). Some of the measured barriers count from H₂ dissolved in the oxide, which could move that first error by 0.1 eV (6%) either way. Those are all in Si, SiGe, SiC or SiO₂, and no other material's, passivant's or step's energy was checked."], "members": [{"member": "one of the stack's own Al–O bonds, at Al149–O257, 2.9 Å into the amorphous Al₂O₃ from interface 1, amorphous InGaZn₄O₇ under amorphous Al₂O₃", "note": "In r²SCAN another route's start, with the reactants placed otherwise, lies 0.10 eV under this one's, so the barrier from there is that much higher.", "HSE06": 1.37, "HISS": 1.34, "r²SCAN": 1.32, "r²SCAN+rVV10": 1.21, "RPBE": 1.82}, {"member": "one of the stack's own Al–O bonds, at Al157–O247, 0.9 Å into the amorphous Al₂O₃ from interface 1, amorphous InGaZn₄O₇ under amorphous Al₂O₃", "note": "In r²SCAN another route's start, with the reactants placed otherwise, lies 0.43 eV under this one's, so the barrier from there is that much higher.", "HSE06": 2.03, "HISS": 2.09, "r²SCAN": 1.95, "r²SCAN+rVV10": 1.83, "RPBE": 2.45}, {"member": "one of the stack's own Ga–O bonds, at Ga9–O104, 0.3 Å into the amorphous InGaZn₄O₇ from interface 1, amorphous InGaZn₄O₇ under amorphous Al₂O₃", "note": "In HSE06 and r²SCAN the program warned that an end may lie above its minimum, which would make the barrier from it too low. In r²SCAN another route's end, with the products placed otherwise, lies 0.38 eV under this one's, so the barrier from there is that much higher.", "HSE06": 2.18, "HISS": 2.3, "r²SCAN": 2.09, "r²SCAN+rVV10": 1.96, "RPBE": 2.41}, {"member": "one of the stack's own Zn–O bonds, at Zn24–O247, 0.2 Å into the amorphous Al₂O₃ from interface 1, amorphous InGaZn₄O₇ under amorphous Al₂O₃", "note": "The two paths differ in whether Zn64–O90 changes, so some of the functionals' spread may come from that.", "HSE06": 2.31, "HISS": 2.43, "r²SCAN": 2.26, "r²SCAN+rVV10": 2.13, "RPBE": 2.56}], "agreement": {"margin": 0.05, "all methods": {"on_each_member's_sign": {"agree": 4, "disagree": 0}, "on_each_pair's_order": {"agree": 5, "disagree": 0, "too_close_to_tell": 1}}, "HISS against HSE06": {"on_each_member's_sign": {"agree": 4, "disagree": 0}, "on_each_pair's_order": {"agree": 6, "disagree": 0}, "mean_difference": 0.0675, "mean_absolute_difference_as_percent_of_the_mean_size": 4.2, "mean_absolute_difference_in_changes_between_members_as_percent_of_their_mean_size": 17.2}, "r²SCAN against HSE06": {"on_each_member's_sign": {"agree": 4, "disagree": 0}, "on_each_pair's_order": {"agree": 6, "disagree": 0}, "mean_difference": -0.0675, "mean_absolute_difference_as_percent_of_the_mean_size": 3.4, "mean_absolute_difference_in_changes_between_members_as_percent_of_their_mean_size": 5.1}, "r²SCAN+rVV10 against HSE06": {"on_each_member's_sign": {"agree": 4, "disagree": 0}, "on_each_pair's_order": {"agree": 6, "disagree": 0}, "mean_difference": -0.19, "mean_absolute_difference_as_percent_of_the_mean_size": 9.6, "mean_absolute_difference_in_changes_between_members_as_percent_of_their_mean_size": 6.7}, "RPBE against HSE06": {"on_each_member's_sign": {"agree": 4, "disagree": 0}, "on_each_pair's_order": {"agree": 5, "disagree": 0, "too_close_to_tell": 1}, "mean_difference": 0.338, "mean_absolute_difference_as_percent_of_the_mean_size": 17.1, "mean_absolute_difference_in_changes_between_members_as_percent_of_their_mean_size": 27.9}}}]}